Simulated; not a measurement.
{"formula": "Ge", "space_group": "Fd-3m", "property": "point defect", "of": {"defect": "interstitial Ta"}, "method": {"name": "DD-RSH-CAM supercell at one k-point, with the atoms relaxed from where r²SCAN left them after a search in PBEsol, and corrected for its size, with r²SCAN's changes of energy in a larger supercell of 128 atoms", "program": "VASP 6.6.1, with our DFT code for the band gap and the permittivities, and pydefect 0.10.1 for the correction", "known_error": "Only four levels of V to Ni in semiconductors were checked, which were 0.5 eV from measured ones on average and up to 1.2; those tests had no larger supercell, no relaxation in the hybrid and no 4d or 5d guest. This method failed a later check on impurities in Ge, which was that check's only host with a gap under 1 eV. It missed 3 of 7 measured levels, and we allowed at most a fifth. With each missed one put at a band edge, it was off by 30% of the gap on average, and a guess of mid-gap by 38%. That leaves out 23 more, which it hadn't settled or hadn't been run for."}, "notes": ["Each charge's spin was chosen at a k-point that splits degenerate levels, and in PBEsol unless another came close there, so a higher one may be the true one. Only its likeliest places were calculated, so a lower one may have been missed. Only the nearest neighbours are listed, so longer bonds may be left out.", "Spin–orbit coupling is left out, though it is strong in the 5d shell of Ta, so any level or spin that involves that shell is less sure."], "caution": "Some of these results are doubtful; see the notes after them.", "structure": {"origin_choice": 2, "cell": {"a": 5.673}, "sites": [["Ge", "8a", 0.125, 0.125, 0.125]], "relaxed_in": "r²SCAN", "starting_structure": "a measured one from the Crystallography Open Database"}, "values": {"host_band_gap_eV": 0.69}, "ground_state": {"method": "r²SCAN", "program": "our DFT code", "energy_above_hull_meV_per_atom": 0, "magnetic_order": "none"}, "notes_on_the_results": {"notes": ["Charges from +3 to −3 were calculated, in a supercell of 54 atoms whose images lie 12.0 Å apart. There, at one mean-value k-point, away from Γ, VASP relaxed 17 defect structures with PBEsol, and then, with r²SCAN, the best at each charge that the defect held. A relaxation stops, often at its first step in the second functional, once it is predicted to gain under 4 meV more in the first or 8 meV in the second, and that gain is counted. One that runs out of steps may have up to 50 meV left. The size correction (after Kumagai and Oba) uses a static permittivity of 17.5. Across a direct gap of only 0.37 eV that permittivity may be too large, and so the correction too small.", "VASP then relaxed the perfect cell and seven of the defect's structures in DD-RSH-CAM, on the same lattice. The perfect cell's atoms hardly moved. The valence-band top is the perfect cell's highest level, moved by r²SCAN's step from its k-point to the true top, and the gap of 0.7 eV is DD-RSH-CAM's by our DFT code. DD-RSH-CAM's share of exact exchange falls from 100% at short range to 6% at long range, which is the inverse of the crystal's electronic permittivity, and is half way between at 0.4 Å.", "With r²SCAN, VASP also relaxed the states that are stable or nearly so in a larger supercell, of 128 atoms whose images lie 16.0 Å apart, and corrected them likewise. That changed their energies by +0.04 eV at +3, +0.07 eV at +2, +0.09 eV at +1 and +0.08 eV at 0. DD-RSH-CAM wasn't run in that cell, and its energies at those charges are given the same changes.", "As the Fermi level rises through the gap, the defect's charge goes from +2 to +1, then 0. (+2/+1) lies 0.19 eV above the valence-band top and 0.50 eV below the conduction-band bottom. (+1/0) lies 0.63 eV above the valence-band top and 0.05 eV below the conduction-band bottom. No negative state was found to be stable in the gap (though the crossing (0/−2) lies only 0.45 eV inside the conduction band).", "Counting from the valence-band top, the study from r²SCAN's energies, in HSE06's gap of 0.8 eV, has (+2/+1) at 0.12 eV; (+1/0) at 0.55 eV. That puts (+2/+1) 0.65 eV and (+1/0) 0.21 eV below HSE06's conduction-band bottom.", "At a charge of +2, with one unpaired electron and 56% of the atoms' spin on one Ta, it has 10 Ge at 2.49 to 3.03 Å. At a charge of +1, it has 9 Ge at 2.49 to 2.96 Å. At a charge of 0, with one unpaired electron and 49% of the atoms' spin on one Ta, it has 10 Ge at 2.48 to 3.00 Å.", "The defect's own relaxation in DD-RSH-CAM gained 0.01 eV at +3, 0.00 eV at +2, 0.01 eV at +1, 0.02 eV at 0, 0.04 eV at −1, 0.08 eV at −2 and 0.03 eV at −3.", "At a charge of +2 the defect can capture an electron from the conduction-band bottom, which frees 0.50 eV. The atoms then move, by 2.5 amu^½ Å in mass-weighted distance, and give 0.06 eV to phonons, so the emission peaks at 0.44 eV. They relax too little within the cell for the phonons' energy to be told from noise, but by a classical estimate the band is 0.14 eV wide at half its height at 300 K. As it came, that energy is 21 meV, for a Huang–Rhys factor of 3.1, which is only for information. The two states' parabolas cross 0.74 eV up, which is the classical barrier to capture without light. Any error in DD-RSH-CAM's gap passes into these energies. This isn't the light of a transition within Ta's own d or f shells, which wasn't calculated. With so little relaxation the barrier can't be told from noise either. This hybrid's light wasn't checked against measurement.", "Where Ta has a partly filled d or f shell, its levels are less sure, since its starting structures and spins come from semilocal functionals, and a hybrid too can misplace such a shell. That near the valence-band top, and at so high a charge, (+2/+1) may not lie in the gap at all, given the error of the correction for the cell's size.", "In r²SCAN another spin lay about as low at a charge of +2. The hybrid may not have been run with that spin, so such a charge may be more stable than it seems here.", "The functionals r²SCAN, HSE06 and DD-RSH-CAM agree that this defect can turn positive (a donor level), and that it is stable at a charge of +2, +1 and 0. A level counts here however deep it is, and needn't dope the crystal. Of the levels that can be compared, (+2/+1) differs most: r²SCAN, HSE06 and DD-RSH-CAM put it 16%, 35% and 28% of the way up their gaps, and differ by 19% of the gap. These results aren't independent: each hybrid starts from r²SCAN's structures and spins and tries no other charge, and r²SCAN takes HSE06's band edges.", "Across a series of dopants between the atoms in this crystal, r²SCAN, HSE06 and DD-RSH-CAM mostly agree on the trend of the levels that all three give as values. Among 8 dopants, 22 pairs of those levels have the same charges and lie at least 5% of the gap apart in some functional, and all three put 20 of these pairs in the same order. That leaves out any level that one of them doesn't settle, on which they may agree less. On whether a dopant can turn positive, negative, both or neither anywhere in the gap, they agree for 12 of the 14 whose stable charges all three give.", "The remaining notes are on the crystal's structure and ground state.", "In r²SCAN, a gap as narrow as this crystal's is often half the real one, or less."]}, "run_times": {"this_property": ["Our DFT code, r²SCAN DFPT permittivity and Born charges with their ground state (2 atoms, 9×9×9 k-mesh, further k-points of its own for the field's response): 17 s on 4 vCPUs (Intel Xeon).", "Our DFT code, RPA@r²SCAN dielectric matrix at one q-point with its ground state (2 atoms, 2×2×2 k-mesh, 410 empty bands, 150 eV screening cutoff): 4 s on 4 vCPUs (Intel Xeon).", "Our DFT code, DD-RSH-CAM single point (2 atoms, 7×7×7 k-mesh): 5 s on 16 vCPUs (AMD EPYC).", "Our DFT code, DD-RSH-CAM's screened stand-in single point with band energies (2 atoms, 7×7×7 k-mesh, bands at 3 k-points): 13 s on 16 vCPUs (AMD EPYC).", "Our DFT code, r²SCAN single point (2 atoms, 6×6×6 k-mesh): 4 s on 4 vCPUs (Intel Xeon).", "Our DFT code, HSE06 single point with band energies (2 atoms, 7×7×7 k-mesh, bands at 3 k-points): 10 s on 16 vCPUs (AMD EPYC).", "Our DFT code, r²SCAN single point with band energies (2 atoms, 7×7×7 k-mesh, bands at 4 k-points): 5 s on 4 vCPUs (Intel Xeon).", "Our DFT code, r²SCAN DFPT Γ-point phonons, permittivity and Born charges with their ground state (2 atoms, 9×9×9 k-mesh, further k-points of its own for the field's response): 20 s on 4 vCPUs (Intel Xeon).", "pydefect, finite-size charge corrections, 36 runs: 2 to 3 s each on 4 vCPUs, summing to 90 s.", "Its runs, timed or not, include those on the perfect crystal, and the semilocal search for the defect's structures."]}}